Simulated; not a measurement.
{"formula": "Gd3MnAlS7", "space_group": "P6_3", "property": "band gap", "method": {"name": "HSE06, without phonons or spin–orbit coupling", "program": "dft", "known_error": "In our tests on 44 magnetic insulators of 3d metals, HSE06 missed the measured gap, mostly an edge of absorption, by 0.7 eV on average, and was usually too wide."}, "notes": ["Whether the gap is direct is judged in the zone of the magnetic cell, which is twice as large as the crystal's primitive cell and folds its bands.", "Excitations within a partly filled d shell can absorb light far below this gap.", "HSE06 with spin–orbit coupling isn't set up here for magnets.", "The remaining notes are on the crystal's structure and ground state.", "r²SCAN can choose the wrong magnetic order, or give one to a crystal that really has none."], "structure": {"cell": {"a": 9.764, "c": 6.155}, "sites": [["Gd", "6c", 0.1512, 0.3791, 0], ["Mn", "2a", 0, 0, 0.3169], ["Al", "2b", "1/3", "2/3", 0.423], ["S", "2b", "1/3", "2/3", 0.7856], ["S", "6c", 0.1016, 0.2407, 0.582], ["S", "6c", 0.0941, 0.5732, 0.27]], "relaxed_in": "r²SCAN", "starting_structure": "a calculated one from the Materials Project"}, "values": {"band_gap_eV": 2.83, "gap_type": "indirect", "least_direct_gap_eV": 2.89, "band_gap_with_spin_orbit_eV": null}, "ground_state": {"method": "r²SCAN", "program": "dft", "energy_above_hull_meV_per_atom": 2, "band_gap_eV": 1.76, "magnetic_order": "antiferromagnetic"}, "run_times": {"this_property": ["HSE06 single point with band energies (48 atoms, 6 k-points, bands at 8 k-points, spin-polarised): 5.3 min on 32 vCPUs (AMD EPYC)."]}}